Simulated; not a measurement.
{"formula": "Ti2PdAuAl2", "space_group": "P-6m2", "property": "Bader charges", "method": {"name": "r²SCAN, with Bader's analysis of the density", "program": "our DFT code", "known_error": "In our tests on over 100 crystals, our DFT code's and VASP's mean charges of an element differed by 0.01 e in the median, and by about 0.3 e at most, in perchlorates, where our DFT code's match a calculation with all the electrons."}, "notes": ["Sites are numbered by element in the order of the structure's list, and are given only where an element's atoms differ by 0.05 e or more.", "A Bader charge is not an oxidation state: in a salt it's usually smaller, and in an alloy it also counts how the atoms share the space.", "Our own script averages the atoms' charges, and gives any maximum of the density on a bond between two like atoms of a non-metal or metalloid to those atoms.", "Electrons between the atoms, as in an electride, count as an atom's unless the density has a maximum there.", "The values leave out spin–orbit coupling.", "The remaining notes are on the crystal's structure and ground state.", "r²SCAN can give a metal moments that are too large, or that the real one lacks, and can choose the wrong order."], "values": {"mean_charges_e": {"Ti": 1.27, "Pd": -2.46, "Au": -2.81, "Al": 1.36}, "charges_of_unlike_sites_e": {"Al1": 1.51, "Al2": 1.22}, "mean_basin_volumes_Å3": {"Ti": 11.2, "Pd": 26.0, "Au": 29.2, "Al": 9.0}}, "structure": {"cell": {"a": 4.403, "c": 5.695}, "sites": [["Ti", "2g", 0, 0, 0.2413], ["Pd", "1c", "1/3", "2/3", 0], ["Au", "1f", "2/3", "1/3", 0.5], ["Al", "1d", "1/3", "2/3", 0.5], ["Al", "1e", "2/3", "1/3", 0]], "relaxed_in": "r²SCAN", "starting_structure": "a calculated one from the Open Quantum Materials Database"}, "ground_state": {"method": "r²SCAN", "program": "our DFT code", "energy_above_hull_meV_per_atom": 33, "magnetic_order": "ferromagnetic"}, "run_times": {"this_property": ["Our DFT code, r²SCAN single point with Bader charges (6 atoms, 12×12×12 k-mesh, spin-polarised): 81 s on 4 vCPUs (AMD EPYC)."]}}